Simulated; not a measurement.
{"material": "amorphous SiO₂/largely crystalline HfO₂ with an oxide layer of 50% Lu and 50% Ti", "family": "dipole layers between amorphous silica and largely crystalline hafnia", "design": {"dopant": "Lu", "codopant": "Ti", "share": 50}, "added_cations_1e14_per_cm2": {"Lu": 3.63, "Ti": 3.63}, "method": "Learned potentials made this structure. NEP89 quenched the two films, and PET-MAD relaxed them, and then, with every mass set to 25 u, melted the middle of the stack at 5000 K, held it at 3200 K for 4.5 ps, cooled it to 1400 K in 9 ps and then to 100 K, and relaxed it. r²SCAN at 500 eV (PAW, Γ point, dipole correction) then relaxed it for up to 12 steps, towards 0.12 eV/Å. Atoms tagged 0 stayed where the potentials put them, and those tagged 2 moved as one body. The undoped stacks' and crystalline oxides' values were calculated beforehand in the DFT code, with the same PAW files. A threshold shift is the vacuum step of a blank, which is the same stack with a layer of HfO₂, less this stack's.", "check_against_measurements": "This method missed its check: for six elements, differences between mean shifts were 0.32 V off, where 0.25 was allowed and predicting no change gives 0.44. That supports a large change's direction, and not its size. The other quantities are unchecked. No measured shift was compared for Lu. Measured with Ti alone, in other stacks: about +0.25 V for 1 nm of its oxide (Maeng et al., Applied Physics Letters 96, 082905, 2010).", "limits": "There is no silicon channel, gate metal or fixed charge, and the layer was put at the interface by hand. The potentials have no explicit long-range electrostatics. PET-MAD's energies favour large dipoles more than r²SCAN's do, so it probably exaggerates differences between layers. The slab's free faces can set its gap. The melt's height is fixed by an assumed volume for each oxide, which the added thickness mostly repeats.", "note": "This is one small glass. Its step scatters from glass to glass by 0.6 to 1.2 V, depending on the layer, so only the mean of many is a prediction. A state's shares are as the DFT code divides it among the atoms, and another division would give other shares.", "zero_of_the_shifts": "The blank only adds HfO₂ to HfO₂, which should shift nothing, yet its vacuum step lies 0.26 ± 0.05 V from that of the stack with no layer, for an unknown cause. So the zero of these shifts is unsure by about that much, and those from the blank were mostly more negative than the measured ones. This layer's mean shift is negative from the blank and positive from the stack with no layer, so the calculation doesn't show which way it moves a threshold.", "threshold_shift_of_all_cells_V": {"mean": -0.128, "standard_error": 0.069, "cells": 127, "mean_from_the_stack_with_no_layer": 0.135}, "r2SCAN": {"vacuum_step_hafnia_less_silica_eV": -1.247, "slab_gap_eV": 2.664, "highest_filled_state_shares": {"O": 0.95, "Si": 0.0, "Hf": 0.04, "Ti": 0.0, "Lu": 0.0}, "lowest_empty_state_shares": {"O": 0.21, "Si": 0.02, "Hf": 0.0, "Ti": 0.76, "Lu": 0.01}, "threshold_shift_V": 0.249, "largest_force_left_eV_per_angstrom": 0.063, "dopants": {"Lu": {"effective_coordination_number": 5.01, "oxygen_bond_angstrom": 2.178, "share_of_its_oxygens_on_Si": 0.48, "share_of_its_oxygens_on_Hf": 0.52}, "Ti": {"effective_coordination_number": 4.38, "oxygen_bond_angstrom": 1.877, "share_of_its_oxygens_on_Si": 0.53, "share_of_its_oxygens_on_Hf": 0.41}}, "Si_O_Si_bridges": 39, "oxygens_on_one_Si": 18, "O_O_bonds": 0}, "structure_from_the_learned_potentials": {"cell_angstrom": [10.5, 10.5, 29.0], "elements": "O O Si Si Si Si O Si O O O Si O O O O O O O O Si Si Si Si O O O O O O O Si O O O O O O Si O Si O O O Si Si Si Si O O Si Si Si O O O Si O O O O O O Si Si Si O O O O O O Hf O O O Hf O Hf O O Hf Hf O Hf O O O O Hf O Hf Hf O O O O O O O O O O O O O O O O Hf O O Hf Hf O Hf O O O O Hf Hf Hf O Hf Hf Hf Hf O O O O O O Hf O O O O Hf Hf O O Hf O O O Ti O O O Lu O O O Ti O Lu Lu Ti O Lu O O Ti O", "tags": "0100001111100111010100100100001000100110110110111110111110110001001100001121112222212221222111221122212121111112122221121212122112112221121121211111111111111111111111", "positions_angstrom": [[1.488, 1.186, 6.977], [3.499, 1.429, 9.875], [5.208, 3.607, 6.321], [2.001, 6.512, 8.542], [0.108, 1.765, 7.671], [2.524, 10.424, 6.751], [1.229, 1.172, 11.532], [0.329, 0.347, 10.434], [2.819, 3.27, 11.475], [1.213, 4.16, 13.96], [7.378, 4.036, 14.412], [10.142, 4.735, 7.971], [2.964, 9.984, 8.27], [3.266, 8.668, 12.372], [4.582, 9.598, 10.316], [1.204, 9.44, 10.382], [0.076, 7.246, 5.177], [6.5, 1.452, 13.771], [6.92, 10.474, 6.189], [6.686, 6.718, 12.869], [5.449, 0.636, 6.523], [6.545, 5.991, 6.462], [10.401, 7.734, 13.5], [3.738, 6.014, 6.186], [5.057, 3.62, 7.937], [6.792, 3.9, 9.88], [7.717, 6.801, 5.707], [5.443, 2.107, 5.844], [2.614, 6.814, 5.353], [1.752, 9.341, 5.819], [2.198, 7.033, 10.061], [5.653, 4.68, 9.0], [9.348, 0.839, 7.162], [1.266, 7.563, 7.546], [7.433, 8.453, 10.783], [9.539, 5.99, 7.151], [3.376, 6.123, 7.771], [4.504, 5.036, 10.144], [8.264, 4.411, 10.47], [9.103, 8.836, 6.292], [4.409, 9.743, 11.911], [0.314, 1.439, 9.232], [10.342, 3.314, 7.191], [9.336, 10.302, 10.623], [1.977, 5.55, 13.623], [9.23, 7.217, 6.106], [1.435, 3.032, 15.189], [7.169, 2.496, 14.868], [3.255, 5.46, 12.606], [9.236, 4.318, 9.209], [2.757, 1.69, 11.3], [4.172, 0.146, 9.148], [4.032, 4.384, 11.614], [2.26, 6.372, 15.016], [8.516, 3.342, 11.613], [8.198, 5.966, 10.871], [7.777, 7.229, 11.785], [7.96, 9.428, 8.386], [6.211, 2.446, 16.164], [6.903, 0.565, 10.441], [6.523, 4.466, 5.895], [3.907, 4.44, 5.758], [3.986, 0.092, 6.004], [7.852, 9.844, 10.02], [1.427, 7.761, 5.929], [8.323, 10.082, 6.96], [5.277, 3.627, 12.229], [0.131, 2.988, 16.203], [5.176, 6.732, 5.996], [1.083, 5.178, 8.582], [6.45, 5.825, 8.113], [5.37, 0.556, 8.143], [6.491, 3.166, 17.948], [4.673, 4.275, 17.843], [7.586, 4.336, 22.0], [0.801, 9.024, 13.099], [1.049, 7.476, 16.652], [9.447, 5.584, 20.242], [7.586, 8.117, 23.379], [0.591, 6.87, 21.798], [4.086, 4.342, 22.01], [5.837, 5.453, 22.284], [4.084, 8.12, 23.385], [9.007, 8.361, 19.46], [5.836, 0.208, 22.292], [0.586, 4.341, 22.01], [9.336, 1.571, 23.772], [7.951, 10.298, 17.661], [2.335, 1.576, 23.779], [4.086, 2.872, 23.403], [5.836, 1.573, 23.77], [0.728, 6.008, 19.387], [7.584, 9.821, 19.575], [3.913, 9.265, 18.87], [2.336, 9.268, 23.816], [2.336, 4.02, 23.823], [2.778, 2.603, 19.545], [1.561, 1.512, 14.665], [9.332, 4.016, 23.821], [0.589, 9.595, 22.0], [4.078, 1.623, 21.816], [7.562, 6.74, 15.716], [2.334, 6.826, 23.763], [7.918, 9.585, 14.697], [7.584, 1.618, 21.814], [1.333, 7.929, 18.872], [2.06, 0.239, 20.143], [5.598, 5.588, 20.142], [8.478, 2.429, 17.934], [9.425, 1.132, 16.82], [8.564, 1.756, 15.19], [4.074, 6.871, 21.799], [8.145, 8.554, 16.268], [0.588, 8.118, 23.384], [5.838, 9.264, 23.811], [2.336, 0.214, 22.297], [7.586, 9.591, 21.993], [2.594, 5.498, 20.143], [0.939, 6.596, 12.776], [4.084, 9.595, 22.0], [0.185, 9.528, 19.073], [0.586, 2.871, 23.404], [4.031, 0.78, 19.487], [9.337, 6.821, 23.752], [0.877, 2.105, 19.752], [9.336, 5.452, 22.284], [2.336, 5.458, 22.288], [4.483, 7.475, 19.529], [6.369, 8.13, 19.361], [5.839, 4.018, 23.822], [5.83, 0.116, 20.203], [5.438, 2.554, 19.552], [5.834, 6.824, 23.75], [0.588, 1.623, 21.817], [7.586, 2.869, 23.4], [1.804, 5.781, 17.497], [9.387, 0.293, 20.173], [9.335, 9.261, 23.809], [0.368, 3.884, 19.015], [4.129, 4.105, 19.731], [9.338, 0.208, 22.293], [4.233, 6.932, 17.723], [7.584, 6.865, 21.796], [3.574, 5.332, 16.476], [9.081, 7.686, 12.634], [9.932, 6.438, 17.689], [7.503, 4.844, 18.046], [6.099, 10.16, 14.491], [3.651, 0.688, 12.315], [2.45, 8.991, 16.218], [5.998, 9.103, 16.288], [7.711, 6.44, 19.498], [5.024, 5.624, 15.117], [10.156, 9.241, 17.054], [4.318, 10.326, 15.002], [4.226, 9.547, 16.881], [0.488, 0.943, 18.184], [2.32, 10.181, 14.292], [6.763, 2.252, 11.695], [1.774, 8.126, 11.451], [10.176, 7.561, 15.077], [9.534, 4.352, 17.406], [5.704, 9.524, 12.824], [2.754, 3.604, 15.914], [6.647, 5.766, 14.479], [4.239, 0.745, 17.514]]}, "structure_after_r2SCAN": {"cell_angstrom": [10.5, 10.5, 29.0], "elements": "O O Si Si Si Si O Si O O O Si O O O O O O O O Si Si Si Si O O O O O O O Si O O O O O O Si O Si O O O Si Si Si Si O O Si Si Si O O O Si O O O O O O Si Si Si O O O O O O Hf O O O Hf O Hf O O Hf Hf O Hf O O O O Hf O Hf Hf O O O O O O O O O O O O O O O O Hf O O Hf Hf O Hf O O O O Hf Hf Hf O Hf Hf Hf Hf O O O O O O Hf O O O O Hf Hf O O Hf O O O Ti O O O Lu O O O Ti O Lu Lu Ti O Lu O O Ti O", "tags": "0100001111100111010100100100001000100110110110111110111110110001001100001121112222212221222111221122212121111112122221121212122112112221121121211111111111111111111111", "positions_angstrom": [[1.488, 1.186, 6.977], [3.509, 1.456, 9.841], [5.208, 3.607, 6.321], [2.001, 6.512, 8.542], [0.108, 1.765, 7.671], [2.524, 10.424, 6.751], [1.269, 1.255, 11.523], [0.381, 0.399, 10.436], [2.873, 3.334, 11.462], [1.333, 4.366, 13.881], [7.645, 4.264, 14.41], [10.142, 4.735, 7.971], [2.964, 9.984, 8.27], [3.399, 8.738, 12.389], [4.631, 9.628, 10.31], [1.318, 9.537, 10.358], [0.076, 7.246, 5.177], [6.753, 1.656, 13.702], [6.92, 10.474, 6.189], [6.804, 6.85, 12.832], [5.449, 0.636, 6.523], [6.545, 5.991, 6.462], [10.509, 7.919, 13.418], [3.738, 6.014, 6.186], [5.057, 3.62, 7.937], [6.815, 3.944, 9.882], [7.717, 6.801, 5.707], [5.443, 2.107, 5.844], [2.614, 6.814, 5.353], [1.752, 9.341, 5.819], [2.24, 7.073, 10.042], [5.653, 4.68, 9.0], [9.348, 0.839, 7.162], [1.266, 7.563, 7.546], [7.469, 8.51, 10.748], [9.539, 5.99, 7.151], [3.376, 6.123, 7.771], [4.52, 5.071, 10.12], [8.294, 4.468, 10.467], [9.103, 8.836, 6.292], [4.517, 9.82, 11.902], [0.325, 1.487, 9.236], [10.342, 3.314, 7.191], [9.404, 10.302, 10.598], [2.111, 5.744, 13.552], [9.23, 7.217, 6.106], [1.661, 3.237, 15.069], [7.49, 2.69, 14.769], [3.357, 5.594, 12.523], [9.235, 4.32, 9.198], [2.798, 1.76, 11.27], [4.172, 0.146, 9.148], [4.086, 4.445, 11.599], [2.436, 6.598, 14.905], [8.546, 3.408, 11.616], [8.271, 6.031, 10.833], [7.884, 7.313, 11.733], [7.96, 9.428, 8.386], [6.553, 2.576, 16.078], [6.976, 0.626, 10.37], [6.523, 4.466, 5.895], [3.907, 4.44, 5.758], [3.986, 0.092, 6.004], [7.908, 9.887, 9.993], [1.427, 7.761, 5.929], [8.323, 10.082, 6.96], [5.32, 3.693, 12.232], [0.395, 3.21, 16.107], [5.176, 6.732, 5.996], [1.083, 5.178, 8.582], [6.45, 5.825, 8.113], [5.37, 0.556, 8.143], [6.821, 3.421, 17.807], [4.966, 4.495, 17.671], [7.961, 4.665, 21.825], [0.916, 9.196, 13.013], [1.271, 7.726, 16.516], [9.791, 5.865, 20.082], [7.962, 8.446, 23.204], [0.966, 7.199, 21.623], [4.461, 4.67, 21.835], [6.212, 5.781, 22.108], [4.46, 8.448, 23.21], [9.385, 8.687, 19.36], [6.212, 0.537, 22.117], [0.962, 4.67, 21.834], [9.711, 1.9, 23.597], [8.248, 10.565, 17.508], [2.71, 1.904, 23.604], [4.461, 3.2, 23.228], [6.212, 1.902, 23.594], [1.074, 6.282, 19.253], [7.937, 10.117, 19.425], [4.276, 9.556, 18.691], [2.712, 9.597, 23.641], [2.711, 4.349, 23.648], [3.111, 2.904, 19.417], [1.753, 1.713, 14.556], [9.708, 4.345, 23.646], [0.964, 9.924, 21.824], [4.454, 1.951, 21.641], [7.71, 7.022, 15.66], [2.71, 7.154, 23.588], [8.124, 9.793, 14.544], [7.96, 1.947, 21.639], [1.646, 8.191, 18.677], [2.412, 0.524, 19.97], [5.962, 5.902, 19.959], [8.796, 2.685, 17.793], [9.756, 1.387, 16.676], [8.895, 1.947, 15.013], [4.449, 7.2, 21.624], [8.379, 8.826, 16.146], [0.963, 8.447, 23.209], [6.214, 9.593, 23.636], [2.712, 0.543, 22.122], [7.962, 9.92, 21.818], [2.958, 5.807, 19.972], [1.06, 6.774, 12.715], [4.46, 9.924, 21.825], [0.542, 9.818, 18.904], [0.961, 3.2, 23.229], [4.37, 1.073, 19.334], [9.713, 7.15, 23.576], [1.203, 2.373, 19.568], [9.711, 5.78, 22.108], [2.711, 5.787, 22.113], [4.851, 7.75, 19.352], [6.743, 8.429, 19.104], [6.214, 4.346, 23.647], [6.187, 0.413, 20.027], [5.787, 2.846, 19.42], [6.21, 7.153, 23.575], [0.963, 1.952, 21.642], [7.961, 3.198, 23.225], [2.0, 6.004, 17.341], [9.779, 0.639, 19.989], [9.71, 9.59, 23.634], [0.7, 4.156, 18.884], [4.477, 4.385, 19.58], [9.713, 0.537, 22.118], [4.464, 7.119, 17.614], [7.96, 7.193, 21.621], [3.802, 5.54, 16.366], [9.209, 7.791, 12.534], [10.15, 6.738, 17.595], [7.808, 5.105, 17.875], [6.309, 10.391, 14.402], [3.719, 0.761, 12.268], [2.676, 9.239, 16.099], [6.218, 9.422, 16.166], [8.098, 6.744, 19.275], [5.197, 5.835, 14.984], [10.431, 9.522, 16.893], [4.505, 10.604, 14.872], [4.442, 9.894, 16.733], [0.857, 1.212, 17.987], [2.491, 10.366, 14.178], [6.791, 2.313, 11.616], [1.91, 8.22, 11.41], [10.306, 7.768, 14.997], [9.848, 4.616, 17.291], [5.859, 9.709, 12.755], [2.998, 3.821, 15.746], [6.854, 5.97, 14.457], [4.459, 1.092, 17.363]]}, "run_times": ["melt and quench of 2 cells with the learned potential PET-MAD, 64 runs (166 atoms): 2,174 to 5,168 s each on 4 vCPUs (AMD EPYC, Intel Xeon).", "r²SCAN relaxation, 128 runs (166 atoms): 127 to 1,199 s each on 16 vCPUs (AMD EPYC, Intel Xeon).", "HSE06 single point, 3 runs (166 atoms): 508 to 997 s each on 16 vCPUs (AMD EPYC, Intel Xeon)."]}